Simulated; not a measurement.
{"subject": "A step of wet etching: the Si–N bond of Si(NH₂)₃–NHSiF₃, attacked in water by HF₂⁻, with 3 further water molecules", "context": "The cluster is a free molecule that stands for one site of silicon nitride, with no lattice to hold it. The etchant is met in buffered and dilute HF. Clusters and etchants are crossed systematically, so this needn't be a workable etch, and one step's rate isn't a film's etch rate.", "cluster_smiles": "N[Si:1](N)(N)[NH:2][Si](F)(F)F", "etchant_smiles": "[F-:3].F", "numbered_atoms": "1 is the centre, 2 leaves it, and 3 or an atom like it attacks. Protons on N, O, S and halogens are free to move, so the names are of the starting forms.", "total_charge": -1, "method": {"search": "A learned potential (OrbMol-v2), with a correction for the solvent that we fitted to DFT, searched at random for the complexes, intermediates and saddles, with protons passing directly or by way of the other molecules. It kept only paths on which the named etchant breaks the named bond, though a water may bind the centre too, and which leave the cluster's other bonds whole. So an attack by another of the molecules, on another bond or on a capping group may be faster. Most of that search ran on a quicker network that we taught to copy the potential, which then refined the lowest. All structures are closed shells, so no path by way of radicals, or of the solid's own electrons and holes, was searched.", "structures_and_vibrations": "B3LYP-D4 in PySCF, in a C-PCM continuum of water with SMD's radii (but at least 2 Å for metals), then converged the lowest candidates, followed each saddle downhill to both its ends by relaxations in short steps, and gave the vibrations, by differences of its forces. Its basis is def2-SVP on H to F, and def2-TZVP on heavier atoms without the main groups' f functions, with diffuse functions on N, chalcogens and halogens. Every structure, vibration and energy here is from DFT or beyond. ", "energies": "Final energies are single points by PySCF, in the def2-TZVPD basis with density fitting, in SMD's continuum of water at 25 °C, with SMD18's radii for Br and I and at least 2 Å for each metal. Elements past Kr have def2's scalar-relativistic core potentials, and there is no other relativity, no spin–orbit coupling and no counterpoise correction. The second continuum is C-PCM, with 1.2 times the van der Waals radii (1.32 Å for H, and at least 2.4 Å for metals) and no surface tensions. The values in a vacuum are on the same structures. There most ions with two or more negative charges don't bind their last electrons, which only the basis holds in. CCSD(T) is a composite estimate of its basis limit in a vacuum, with ωB97M-V's solvation energy added: Hartree–Fock in quadruple zeta, MP2's correlation extrapolated from triple and quadruple zeta (both by PySCF), and Psi4's DLPNO-CCSD(T) less its local MP2 in triple zeta, with its normal cut-offs, but for a tight one on pairs and looser ones on triples. The bases are jun-cc-pV(n+d)Z for H, B to F and Al to Cl, cc-pwCVnZ for the d block, and aug-cc-pwCVnZ less its highest diffuse shell for the heavier p block, with core potentials from Cu on. The d block's outer cores and the heavier p block's d shells are correlated, and other cores are frozen. On 14 small reactions of ours, the local approximation was 0.014 eV (0.6% of their mean size) from canonical CCSD(T) on average, and at most 0.04 eV (3%), and bound every complex a little too weakly.", "charges_and_bond_orders": "Charges, Wiberg's bond orders (both in intrinsic atomic orbitals) and frontier levels are ωB97M-V's in SMD. Atoms are numbered by their lines in that point's own structure, and angles are in degrees.", "free_energies": "A free energy adds to each method's energy the zero-point and thermal terms of a rigid rotor and harmonic oscillator, with Grimme's free-rotor entropy for soft modes, at 1 mol/L. Each state is the lowest arrangement that was found for it, with no symmetry number or entropy of conformers, so values are for one bond. Changes of conformer and of hydrogen bonds, the moves of protons away from an intermediate's centre or within the reactants' and products' complexes, and a metal's uptake of water are all taken to be fast.", "barriers_and_rates": "The barrier is the largest rise in free energy along the path, from the separate reactants, their complex, or any intermediate that is reached before that rise's top. B3LYP-D4, with estimated thermal terms, judges which minima off the path are so reached. But where such a minimum seemed deep enough to raise the barrier, and its way in lay within about 30 kJ/mol of that top, ωB97M-V at 25 °C settles it for all methods. Every method's barrier is along the path that is lowest by ωB97M-V, which needn't be its own lowest. Rates are Eyring's, with no tunnelling or recrossing. The continuum is that of pure water at 25 °C at every temperature, which is a rough stand-in for a hot or concentrated bath, and its own entropy is counted in the energy. Bringing molecules together costs a gas's entropy here, so a barrier from the separate reactants probably grows too fast with temperature, by roughly 15 kJ/mol in 100 K, and these rates give no reliable activation energy."}, "known_errors": "These calculations missed their check against measurements, in every method. On 31 measured rates of molecules in water, ωB97M-V's barriers are 13 kJ/mol (17%) off on average, which is over a hundredfold in rate. It orders 49 of 53 clearly different pairs of molecules' rates rightly, but its differences are about as far off as the measured ones are large. Against 19 etch rates of Si, Ge and their compounds, each taken as one site's barrier, it's 27 kJ/mol (30%) off, and orders only 16 of 21 clear pairs rightly, so it doesn't predict selectivities. Its 22 activation energies are 30 kJ/mol (51%) too low on average. No molecule tested an oxidation, fluoride's attack on Si, or any bond of Si or Ge but Si–O, and nothing tested HfO₂, ZrO₂, a low-k film or any III–V compound but AlN. For Si–N bonds, ωB97M-V's barriers are 38 kJ/mol (40%) too low on average against six etch rates of silicon nitride, and they wrongly make it faster than silica in dilute HF. In our own tests, three new searches in place of the one, with an earlier and less thorough way of following them up, moved 102 barriers by 4 kJ/mol (6%) on average, 13 of them by over 10, and by at most 26. Converging and vibrating the structures again in a triple-zeta basis on every atom moved 21 smaller cases' barriers by 1.2 kJ/mol (1.4%) on average, and by at most 4. The forces leave out the grid's response. Adding it, on a finer grid, moved 34 structures' free energies by 0.3 kJ/mol on average (0.4% of a typical barrier), and by at most 3.", "separate_reactants": {"about": "The zero of every level is the cluster alone at 1 mol/L, and the etchant together with its waters at 1 mol/L, each in the continuum. The etchant's waters are arranged as in a further search, for forms with fewer hydrogen bonds, whose softer vibrations lower the free energy. ", "cluster": {"centre": "Si2", "centre's_charge": 1.75, "centre's_neighbours": [{"atoms": "Si2–N5", "group": "NH(Si), which leaves", "length_ang": 1.757, "bond_order": 0.67, "charge": -1.23, "hydrogen_bonds_accepted": 0}, {"atoms": "Si2–N1", "group": "NH₂", "length_ang": 1.707, "bond_order": 0.84, "charge": -1.05, "hydrogen_bonds_accepted": 0, "angle_from_the_leaving_atom": 119}, {"atoms": "Si2–N3", "group": "NH₂", "length_ang": 1.72, "bond_order": 0.79, "charge": -1.05, "hydrogen_bonds_accepted": 0, "angle_from_the_leaving_atom": 101}, {"atoms": "Si2–N4", "group": "NH₂", "length_ang": 1.71, "bond_order": 0.83, "charge": -1.05, "hydrogen_bonds_accepted": 0, "angle_from_the_leaving_atom": 103}], "highest_filled_eV": -9.478, "lowest_empty_eV": 0.656}, "etchant_with_its_waters": {"molecules": "HF₂⁻ + 3 H₂O", "highest_filled_eV": -11.33, "imaginary_modes_counted_as_real_per_cm": ["52i"]}}, "mechanism": "associative: the centre takes a new group, and the bond breaks afterwards", "lowest_path_found": [{"point": "the reactants' complex", "molecules": "Si₂H₇N₄F₃ + HF₂⁻ + 3 H₂O", "free_energy_at_25_C_kJ_per_mol": {"ωB97M-V": 31.5, "PBE0-D3(BJ)": 24.2, "r²SCAN-D4": 20.9, "LC-ωPBE-D3(BJ)": 34.3, "ωB97M-V in C-PCM": 32.8}, "energy_without_thermal_terms_by_ωB97M-V_kJ_per_mol": -49.1, "centre": "Si2", "centre's_charge": 1.76, "centre's_neighbours": [{"atoms": "Si2–N5", "group": "NH(Si), which leaves", "length_ang": 1.737, "bond_order": 0.72, "charge": -1.23, "hydrogen_bonds_accepted": 0}, {"atoms": "Si2–N1", "group": "NH₂", "length_ang": 1.73, "bond_order": 0.78, "charge": -1.02, "hydrogen_bonds_accepted": 1, "angle_from_the_leaving_atom": 105}, {"atoms": "Si2–N3", "group": "NH₂", "length_ang": 1.716, "bond_order": 0.82, "charge": -1.04, "hydrogen_bonds_accepted": 0, "angle_from_the_leaving_atom": 103}, {"atoms": "Si2–N4", "group": "NH₂", "length_ang": 1.73, "bond_order": 0.78, "charge": -1.02, "hydrogen_bonds_accepted": 1, "angle_from_the_leaving_atom": 114}]}, {"point": "saddle 1", "what": "Between the two ends of its descents, Si2–F10 forms.", "unstable_mode_per_cm": "134i", "that_mode_mostly_changes": ["Si2–F10"], "free_energy_at_25_C_kJ_per_mol": {"ωB97M-V": 54.7, "PBE0-D3(BJ)": 53.6, "r²SCAN-D4": 44.3, "LC-ωPBE-D3(BJ)": 56.3, "ωB97M-V in C-PCM": 65.3}, "energy_without_thermal_terms_by_ωB97M-V_kJ_per_mol": -33.0, "centre": "Si2", "centre's_charge": 1.78, "centre's_neighbours": [{"atoms": "Si2–N5", "group": "NH(Si), which leaves", "length_ang": 1.729, "bond_order": 0.73, "charge": -1.22, "hydrogen_bonds_accepted": 0}, {"atoms": "Si2–N1", "group": "NH₂", "length_ang": 1.691, "bond_order": 0.88, "charge": -1.04, "hydrogen_bonds_accepted": 0, "angle_from_the_leaving_atom": 122}, {"atoms": "Si2–N3", "group": "NH₃", "length_ang": 1.825, "bond_order": 0.57, "charge": -0.81, "hydrogen_bonds_accepted": 0, "angle_from_the_leaving_atom": 110}, {"atoms": "Si2–N4", "group": "NH₂", "length_ang": 1.739, "bond_order": 0.77, "charge": -1.03, "hydrogen_bonds_accepted": 1, "angle_from_the_leaving_atom": 103}, {"atoms": "Si2–F10", "group": "F", "length_ang": 2.451, "bond_order": 0.13, "charge": -0.75, "hydrogen_bonds_accepted": 1, "angle_from_the_leaving_atom": 77}]}, {"point": "intermediate 1", "what": "an adduct", "molecules": "Si₂H₈N₄F₄ + F⁻ + 3 H₂O", "free_energy_at_25_C_kJ_per_mol": {"ωB97M-V": -23.4, "PBE0-D3(BJ)": -20.2, "r²SCAN-D4": -33.5, "LC-ωPBE-D3(BJ)": -17.3, "ωB97M-V in C-PCM": -21.4}, "energy_without_thermal_terms_by_ωB97M-V_kJ_per_mol": -119.9, "centre": "Si2", "centre's_charge": 1.77, "centre's_neighbours": [{"atoms": "Si2–N5", "group": "NH(Si), which leaves", "length_ang": 1.768, "bond_order": 0.67, "charge": -1.22, "hydrogen_bonds_accepted": 0}, {"atoms": "Si2–N1", "group": "NH₂", "length_ang": 1.724, "bond_order": 0.81, "charge": -1.04, "hydrogen_bonds_accepted": 0, "angle_from_the_leaving_atom": 120}, {"atoms": "Si2–N3", "group": "NH₂", "length_ang": 1.752, "bond_order": 0.73, "charge": -1.01, "hydrogen_bonds_accepted": 1, "angle_from_the_leaving_atom": 116}, {"atoms": "Si2–N4", "group": "NH₃", "length_ang": 1.973, "bond_order": 0.44, "charge": -0.78, "hydrogen_bonds_accepted": 0, "angle_from_the_leaving_atom": 90}, {"atoms": "Si2–F10", "group": "F", "length_ang": 1.742, "bond_order": 0.45, "charge": -0.64, "hydrogen_bonds_accepted": 0, "angle_from_the_leaving_atom": 88}]}, {"point": "saddle 2", "what": "Between the two ends of its descents, H22 moves from O12 to F11 and H23 moves from N3 to O12.", "unstable_mode_per_cm": "1045i", "that_mode_mostly_changes": ["N3–H23", "O12–H23", "O12–H22"], "free_energy_at_25_C_kJ_per_mol": {"ωB97M-V": 54.9, "PBE0-D3(BJ)": 44.4, "r²SCAN-D4": 33.1, "LC-ωPBE-D3(BJ)": 53.3, "ωB97M-V in C-PCM": 54.4}, "energy_without_thermal_terms_by_ωB97M-V_kJ_per_mol": -21.0, "centre": "Si2", "centre's_charge": 1.76, "centre's_neighbours": [{"atoms": "Si2–N5", "group": "NH(Si), which leaves", "length_ang": 1.866, "bond_order": 0.55, "charge": -1.23, "hydrogen_bonds_accepted": 0}, {"atoms": "Si2–N1", "group": "NH₂", "length_ang": 1.766, "bond_order": 0.72, "charge": -1.0, "hydrogen_bonds_accepted": 1, "angle_from_the_leaving_atom": 92}, {"atoms": "Si2–N3", "group": "NH₂", "length_ang": 1.815, "bond_order": 0.61, "charge": -0.91, "hydrogen_bonds_accepted": 1, "angle_from_the_leaving_atom": 92}, {"atoms": "Si2–N4", "group": "NH₂", "length_ang": 1.725, "bond_order": 0.82, "charge": -1.04, "hydrogen_bonds_accepted": 0, "angle_from_the_leaving_atom": 93}, {"atoms": "Si2–F10", "group": "F", "length_ang": 1.795, "bond_order": 0.41, "charge": -0.65, "hydrogen_bonds_accepted": 1, "angle_from_the_leaving_atom": 178}], "other_changing_bonds": [{"atoms": "N3–H23", "length_ang": 1.342, "bond_order": 0.39}, {"atoms": "F11–H22", "length_ang": 1.134, "bond_order": 0.41}, {"atoms": "O12–H22", "length_ang": 1.215, "bond_order": 0.43}, {"atoms": "O12–H23", "length_ang": 1.18, "bond_order": 0.47}]}, {"point": "intermediate 2", "what": "an adduct", "molecules": "Si₂H₇N₄F₄⁻ + HF + 3 H₂O", "free_energy_at_25_C_kJ_per_mol": {"ωB97M-V": 54.3, "PBE0-D3(BJ)": 49.3, "r²SCAN-D4": 40.7, "LC-ωPBE-D3(BJ)": 58.2, "ωB97M-V in C-PCM": 52.6}, "energy_without_thermal_terms_by_ωB97M-V_kJ_per_mol": -32.5, "centre": "Si2", "centre's_charge": 1.75, "centre's_neighbours": [{"atoms": "Si2–N5", "group": "NH(Si), which leaves", "length_ang": 1.874, "bond_order": 0.54, "charge": -1.22, "hydrogen_bonds_accepted": 0}, {"atoms": "Si2–N1", "group": "NH₂", "length_ang": 1.776, "bond_order": 0.7, "charge": -1.0, "hydrogen_bonds_accepted": 1, "angle_from_the_leaving_atom": 92}, {"atoms": "Si2–N3", "group": "NH₂", "length_ang": 1.778, "bond_order": 0.69, "charge": -0.98, "hydrogen_bonds_accepted": 1, "angle_from_the_leaving_atom": 93}, {"atoms": "Si2–N4", "group": "NH₂", "length_ang": 1.735, "bond_order": 0.8, "charge": -1.04, "hydrogen_bonds_accepted": 0, "angle_from_the_leaving_atom": 92}, {"atoms": "Si2–F10", "group": "F", "length_ang": 1.809, "bond_order": 0.4, "charge": -0.65, "hydrogen_bonds_accepted": 1, "angle_from_the_leaving_atom": 179}]}, {"point": "saddle 3", "what": "Between the two ends of its descents, Si2–N5 breaks and H16 moves from F11 to N5.", "unstable_mode_per_cm": "440i", "that_mode_mostly_changes": ["N5–H16", "F11–H16"], "free_energy_at_25_C_kJ_per_mol": {"ωB97M-V": 51.0, "PBE0-D3(BJ)": 45.9, "r²SCAN-D4": 35.9, "LC-ωPBE-D3(BJ)": 51.6, "ωB97M-V in C-PCM": 61.1}, "energy_without_thermal_terms_by_ωB97M-V_kJ_per_mol": -21.6, "note": "By ωB97M-V, with the thermal terms, it lies under a neighbouring minimum, and so is no barrier from that side.", "centre": "Si2", "centre's_charge": 1.76, "centre's_neighbours": [{"atoms": "Si2–N5", "group": "NH(Si), which leaves", "length_ang": 2.053, "bond_order": 0.39, "charge": -1.11, "hydrogen_bonds_accepted": 1}, {"atoms": "Si2–N1", "group": "NH₂", "length_ang": 1.754, "bond_order": 0.74, "charge": -1.0, "hydrogen_bonds_accepted": 1, "angle_from_the_leaving_atom": 90}, {"atoms": "Si2–N3", "group": "NH₂", "length_ang": 1.751, "bond_order": 0.74, "charge": -1.0, "hydrogen_bonds_accepted": 1, "angle_from_the_leaving_atom": 88}, {"atoms": "Si2–N4", "group": "NH₂", "length_ang": 1.749, "bond_order": 0.75, "charge": -1.0, "hydrogen_bonds_accepted": 1, "angle_from_the_leaving_atom": 88}, {"atoms": "Si2–F10", "group": "F", "length_ang": 1.721, "bond_order": 0.48, "charge": -0.66, "hydrogen_bonds_accepted": 0, "angle_from_the_leaving_atom": 179}], "other_changing_bonds": [{"atoms": "N5–H16", "length_ang": 1.31, "bond_order": 0.41}, {"atoms": "F11–H16", "length_ang": 1.141, "bond_order": 0.41}]}, {"point": "the products' complex", "molecules": "SiH₆N₃F + SiH₂NF₃ + F⁻ + 3 H₂O", "free_energy_at_25_C_kJ_per_mol": {"ωB97M-V": -0.6, "PBE0-D3(BJ)": 2.3, "r²SCAN-D4": -9.7, "LC-ωPBE-D3(BJ)": 8.4, "ωB97M-V in C-PCM": 3.9}, "energy_without_thermal_terms_by_ωB97M-V_kJ_per_mol": -75.9, "centre": "Si2", "centre's_charge": 1.84, "centre's_neighbours": [{"atoms": "Si2–N5", "group": "NH₂(Si), which leaves", "length_ang": 4.292, "bond_order": 0, "charge": -1.09, "hydrogen_bonds_accepted": 0}, {"atoms": "Si2–N1", "group": "NH₂", "length_ang": 1.728, "bond_order": 0.76, "charge": -1.03, "hydrogen_bonds_accepted": 1}, {"atoms": "Si2–N3", "group": "NH₂", "length_ang": 1.705, "bond_order": 0.83, "charge": -1.06, "hydrogen_bonds_accepted": 0}, {"atoms": "Si2–N4", "group": "NH₂", "length_ang": 1.683, "bond_order": 0.87, "charge": -1.05, "hydrogen_bonds_accepted": 0}, {"atoms": "Si2–F10", "group": "F", "length_ang": 1.637, "bond_order": 0.58, "charge": -0.6, "hydrogen_bonds_accepted": 0}]}], "net_reaction": {"about": "That bond's reaction with the neutral reagent, between separate molecules in the continuum with no explicit water, each at 1 mol/L but for water, which is pure. Against eight measured equilibria, ωB97M-V's net reactions are 28 kJ/mol (109%) too favourable for the four in which HF replaces a borate's OH, and 6 (47%) off on average for the rest. Against the NBS tables (Wagman et al., J. Phys. Chem. Ref. Data 11, Suppl. 2, 1982), ωB97M-V in SMD hydrates a lone HF 14 kJ/mol (43%) too weakly, and a water 4 kJ/mol (16%) too strongly, which by itself makes the side with HF too high.", "smiles": "F + N[Si](N)(N)N[Si](F)(F)F >> N[Si](F)(F)F + N[Si](N)(N)F", "free_energy_at_25_C_kJ_per_mol": {"ωB97M-V": -84.9, "PBE0-D3(BJ)": -80.5, "r²SCAN-D4": -87.7, "LC-ωPBE-D3(BJ)": -81.5, "CCSD(T)": -83.6, "ωB97M-V in C-PCM": -85.7}, "energy_without_thermal_terms_by_ωB97M-V_kJ_per_mol": -67.7}, "other_saddles_or_held_points": {"about": "These are the structures' own B3LYP-D4 energies, with no thermal terms, above the reactants' complex. None is on the paths above.", "list": [{"between": ["intermediate 1", "an adduct"], "is_a_saddle": true, "energy_kJ_per_mol": 33.4, "changing_bonds_ang": ["Si–F 2.50"]}, {"between": ["the products' complex", "an adduct"], "is_a_saddle": true, "energy_kJ_per_mol": 34.3, "changing_bonds_ang": ["Si–N 2.38"]}, {"between": ["intermediate 2", "an adduct"], "is_a_saddle": true, "energy_kJ_per_mol": 48.0, "changing_bonds_ang": ["Si–N 2.03", "N–H 1.26", "F–H 1.18"]}, {"between": ["the products' complex", "an adduct"], "is_a_saddle": true, "energy_kJ_per_mol": 64.3, "changing_bonds_ang": ["Si–N 2.95"]}]}, "starts_in_the_search": 8629, "series": ["Si(NH₂)₃ bound to N, in which what changes is the group that leaves", "Si(NH₂)₃–NHSiF₃ with each etchant"], "structures_ang": {"the separate cluster": ["N 0.958 1.540 -1.154", "Si -0.173 0.371 -0.635", "N -1.023 1.132 0.652", "N -0.908 -0.220 -2.062", "N 0.402 -1.086 0.161", "Si 0.631 -1.305 1.794", "F -0.702 -1.359 2.674", "F 1.518 -0.186 2.509", "F 1.370 -2.691 2.084", "H 1.450 2.126 -0.484", "H 1.519 1.382 -1.987", "H -1.227 2.128 0.588", "H -1.792 0.649 1.112", "H -1.236 0.429 -2.774", "H -1.487 -1.055 -2.037", "H 0.701 -1.854 -0.442"], "the reactants' complex": ["N -0.253 -1.535 -1.674", "Si -1.107 -1.098 -0.234", "N -1.936 -2.256 0.722", "N -2.230 0.112 -0.752", "N 0.103 -0.500 0.859", "Si 0.032 -0.494 2.520", "F -1.296 0.149 3.134", "F 0.113 -1.928 3.218", "F 1.242 0.338 3.144", "F 2.484 0.918 0.077", "F 4.080 -0.397 1.166", "O 1.364 0.751 -2.362", "O -0.711 2.431 -1.450", "O 0.891 2.998 0.799", "H 0.466 -2.253 -1.572", "H -0.819 -1.762 -2.493", "H -1.438 -3.055 1.112", "H -2.885 -2.524 0.467", "H -2.662 -0.027 -1.667", "H -2.958 0.376 -0.087", "H 0.918 -0.004 0.464", "H 3.383 0.180 0.690", "H 0.807 -0.053 -2.207", "H 1.878 0.830 -1.526", "H -1.296 1.686 -1.158", "H 0.036 1.954 -1.882", "H 0.252 2.883 0.059", "H 1.542 2.282 0.631"], "saddle 1": ["N -0.568 -0.792 2.806", "Si -0.525 -0.552 1.133", "N -1.234 1.068 0.686", "N -1.686 -1.612 0.390", "N 0.900 -0.842 0.197", "Si 1.197 -1.811 -1.121", "F 2.755 -1.831 -1.453", "F 0.475 -1.429 -2.488", "F 0.765 -3.332 -0.893", "F 1.046 1.140 1.956", "F -1.015 1.611 -1.863", "O 1.605 1.681 -2.193", "O 2.549 2.422 0.352", "O -2.578 -0.502 -2.175", "H 0.079 -0.323 3.432", "H -0.987 -1.632 3.197", "H -2.231 1.143 0.922", "H -0.723 1.784 1.217", "H -1.451 -2.606 0.376", "H -2.639 -1.537 0.748", "H 1.688 -0.274 0.517", "H -1.135 1.302 -0.355", "H 1.952 1.921 -1.305", "H 0.621 1.642 -2.077", "H 1.977 1.919 1.013", "H 3.453 2.117 0.514", "H -2.011 0.310 -2.159", "H -2.279 -0.985 -1.372"], "intermediate 1": ["N -1.357 -0.588 -2.810", "Si -0.244 -0.097 -1.589", "N 0.645 1.413 -1.614", "N -1.712 0.797 -0.620", "N 0.030 -1.139 -0.187", "Si 1.203 -2.314 -0.125", "F 1.137 -3.076 1.285", "F 2.731 -1.850 -0.239", "F 1.082 -3.505 -1.189", "F 1.065 -0.937 -2.375", "F -1.051 1.884 1.830", "O -0.876 -0.518 2.686", "O 1.940 -0.181 2.730", "O 1.449 1.992 1.055", "H -1.028 -1.024 -3.666", "H -2.293 -0.208 -2.912", "H 1.426 1.450 -2.268", "H 0.115 2.280 -1.690", "H -2.143 1.538 -1.182", "H -2.465 0.138 -0.401", "H -1.433 1.236 0.287", "H -1.453 -0.659 3.450", "H 0.518 2.024 1.406", "H -1.003 0.443 2.417", "H 1.891 0.571 2.095", "H -0.477 -0.987 0.689", "H 0.998 -0.429 2.836", "H 1.303 1.749 0.104"], "saddle 2": ["N -0.204 -1.516 0.791", "Si 0.229 0.067 1.444", "N 0.807 1.267 0.210", "N 0.345 0.494 3.112", "N -1.532 0.669 1.319", "Si -2.674 0.454 0.153", "F -3.236 -1.042 0.008", "F -2.231 0.793 -1.353", "F -3.978 1.355 0.393", "F 1.935 -0.491 1.504", "F 0.380 1.996 -3.715", "O 1.062 0.391 -2.140", "O -0.370 -1.950 -1.947", "O 3.249 -0.958 -0.867", "H 0.508 -2.232 0.925", "H -1.092 -1.890 1.125", "H 0.210 2.094 0.158", "H 1.757 1.589 0.402", "H 1.155 0.239 3.668", "H -0.472 0.683 3.684", "H -1.739 1.445 1.950", "H 0.700 1.214 -2.958", "H 0.898 0.790 -1.041", "H 0.503 -0.418 -2.217", "H -0.363 -1.782 -0.958", "H -1.303 -1.914 -2.205", "H 2.614 -0.508 -1.461", "H 2.843 -0.840 0.017"], "intermediate 2": ["N -0.178 -1.488 0.798", "Si 0.245 0.103 1.463", "N 0.814 1.310 0.287", "N 0.315 0.444 3.162", "N -1.532 0.686 1.339", "Si -2.653 0.487 0.153", "F -3.205 -1.010 -0.028", "F -2.200 0.856 -1.343", "F -3.970 1.373 0.389", "F 1.960 -0.464 1.548", "F 0.262 1.942 -3.856", "O 1.059 0.363 -2.221", "O -0.344 -1.927 -1.913", "O 3.249 -0.978 -0.800", "H 0.539 -2.197 0.950", "H -1.059 -1.865 1.147", "H 0.228 2.140 0.219", "H 1.781 1.607 0.420", "H 1.099 0.116 3.719", "H -0.530 0.531 3.718", "H -1.748 1.450 1.982", "H 0.592 1.267 -3.158", "H 0.919 0.732 -1.274", "H 0.513 -0.467 -2.242", "H -0.336 -1.753 -0.919", "H -1.277 -1.885 -2.172", "H 2.638 -0.557 -1.434", "H 2.820 -0.815 0.068"], "saddle 3": ["N -1.640 -1.056 -0.297", "Si 0.103 -0.863 -0.311", "N 1.009 -0.951 1.186", "N 0.884 -0.461 -1.822", "N -0.129 1.149 0.023", "Si -0.810 1.808 1.417", "F -1.155 3.356 1.258", "F -2.177 1.138 1.892", "F 0.177 1.704 2.658", "F 0.330 -2.545 -0.600", "F 2.046 2.269 -0.110", "O -0.727 -1.617 3.313", "O -2.586 -0.042 -2.747", "O 3.564 0.245 -1.194", "H -2.214 -0.482 0.315", "H 1.045 1.722 -0.070", "H 1.603 -1.775 1.267", "H 1.547 -0.139 1.481", "H 0.675 0.425 -2.278", "H 0.879 -1.203 -2.520", "H -0.632 1.506 -0.799", "H -1.792 0.173 -3.259", "H -1.623 -1.472 2.975", "H -0.134 -1.363 2.555", "H -1.961 -2.021 -0.231", "H -2.234 -0.423 -1.895", "H 2.692 -0.143 -1.467", "H 3.258 1.059 -0.742"], "the products' complex": ["N -0.953 -1.962 0.162", "Si 0.112 -2.008 -1.198", "N 1.516 -2.975 -1.225", "N 0.556 -0.425 -1.556", "N 0.344 1.452 1.330", "Si 1.834 0.743 1.359", "F 2.625 1.104 2.703", "F 1.937 -0.856 1.341", "F 2.750 1.248 0.154", "F -0.847 -2.741 -2.305", "F -1.014 1.963 -1.068", "O -2.363 0.928 2.715", "O 1.166 3.088 -1.961", "O -2.700 0.301 0.056", "H -1.538 -2.788 0.301", "H -0.130 1.661 0.435", "H 2.313 -2.711 -0.649", "H 1.436 -3.989 -1.283", "H -0.064 0.382 -1.438", "H 1.334 -0.225 -2.178", "H -0.338 1.317 2.080", "H 1.871 2.605 -1.504", "H -2.833 1.757 2.890", "H -2.119 0.965 -0.403", "H -0.531 -1.714 1.057", "H 0.326 2.671 -1.626", "H -2.151 -0.524 0.053", "H -2.539 0.733 1.759"]}, "run_times": ["search by a learned potential (OrbMol-v2) plus a model of solvation (28 atoms): 875 s on 32 vCPUs (AMD EPYC).", "convergence of saddles, with the descents to their ends, by B3LYP-D4 in C-PCM water, in PySCF, 7 runs (28 atoms): 411 to 1,591 s each on 16 vCPUs (AMD EPYC, Intel Xeon).", "relaxation of the lowest candidates by B3LYP-D4 in C-PCM water, in PySCF, 4 runs (28 atoms): 538 to 700 s each on 16 vCPUs (AMD EPYC, Intel Xeon).", "vibrations by B3LYP-D4 in C-PCM water, in PySCF, 7 runs (28 atoms): 499 to 1,091 s each on 32 vCPUs (AMD EPYC, Intel Xeon).", "def2-TZVPD single points in PySCF, in four functionals in SMD water, and in ωB97M-V also in C-PCM and a vacuum, 11 runs (28 atoms): 538 to 926 s each on 8 vCPUs (AMD EPYC, Intel Xeon).", "search by a learned potential (OrbMol-v2) plus a model of solvation, 3 runs (11 to 16 atoms): 122 to 333 s each on 16 vCPUs (AMD EPYC, Intel Xeon).", "relaxation of the lowest candidates by B3LYP-D4 in C-PCM water, in PySCF (16 atoms): 146 s on 8 vCPUs (Intel Xeon).", "vibrations by B3LYP-D4 in C-PCM water, in PySCF (16 atoms): 237 s on 16 vCPUs (AMD EPYC).", "relaxation of the lowest candidates by B3LYP-D4 in C-PCM water, in PySCF, 4 runs (2 to 12 atoms): 12 to 105 s each on 4 vCPUs (AMD EPYC).", "vibrations by B3LYP-D4 in C-PCM water, in PySCF, 4 runs (2 to 12 atoms): 7 to 189 s each on 4 vCPUs (AMD EPYC).", "search by a learned potential (OrbMol-v2) plus a model of solvation, 2 runs (2 to 7 atoms): 11 to 131 s each on 4 vCPUs (AMD EPYC).", "def2-TZVPD single points in PySCF, in four functionals in SMD water, and in ωB97M-V also in C-PCM and a vacuum, 5 runs (2 to 16 atoms): 11 to 313 s each on 4 vCPUs (AMD EPYC, Intel Xeon)."]}